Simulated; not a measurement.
{"formula": "CuMgMn3O8", "space_group": "C2/m", "property": "effective masses", "method": {"name": "r²SCAN+U without spin–orbit coupling or phonons, as the bare bands' conductivity masses, averaged over each edge's carriers at 300 K", "program": "The DFT code and BoltzTraP2 26.3.1", "known_error": "We have no test on magnets, whose masses depend strongly on the functional and the U."}, "notes": ["A carrier's mass is the harmonic mean over directions.", "The distance to the next band is the least at one k-point, among the states within 0.1 eV of the edge.", "A density-of-states mass is that of one band with both spins which would hold as many carriers.", "The moments are held in their order, which a real crystal may have lost at 300 K. Another order, even of nearly the same energy, can halve or double a heavy mass.", "These masses can depend strongly on the U, and with the same U two codes differed by a quarter in one of our tests. Real carriers in such a crystal may hop as small polarons, which are left out.", "Coordinates of k are in the reciprocal axes of the conventional cell.", "The remaining notes are on the crystal's structure and ground state.", "r²SCAN binds monovalent Cu in oxides too weakly against divalent Cu and the metal, by about 0.1 eV for each Cu atom in our test against measurement. So it makes Cu₂O unstable against CuO and Cu, though the real one is stable.", "r²SCAN+U can choose the wrong magnetic order, or give one to a crystal that really has none."], "caution": "Some of these results are doubtful; see the notes after them.", "structure": {"cell": {"a": 10.244, "b": 5.717, "c": 5.675, "beta": 122.13}, "sites": [["Cu", "2a", 0, 0, 0], ["Mg", "2b", 0, 0.5, 0], ["Mn", "2c", 0, 0, 0.5], ["Mn", "4e", 0.25, 0.25, 0], ["O", "4i", 0.2315, 0, 0.2021], ["O", "4i", 0.2647, 0, 0.7956], ["O", "8j", 0.0296, 0.2318, 0.7757]], "relaxed_in": "r²SCAN+U (U = 1.7 eV on Mn)", "starting_structure": "a calculated one from the Materials Project"}, "values": {"electron_mass_mₑ": 1.2, "electron_masses_by_direction_mₑ": {"at 13° from a": 0.86, "along b": 1.3, "at 13° from the normal to the ab plane": 1.7}, "electron_density_of_states_mass_mₑ": 1.4, "effective_density_of_conduction_states_at_300_K_per_cm3": 4.4e+19, "conduction_bottom_at": "zone-boundary point k = (0.5, 0.5, −0.5)", "distance_to_the_next_conduction_band_of_its_spin_eV": 0.49, "distance_to_the_conduction_bottom_of_the_other_spin_eV": 1.59, "hole_mass_mₑ": 1.9, "hole_masses_by_direction_mₑ": {"at 26° from the normal to the ab plane": 0.97, "along b": 2.3, "at 6° from [10−1]": 9.1}, "hole_density_of_states_mass_mₑ": 1.6, "effective_density_of_valence_states_at_300_K_per_cm3": 5.2e+19, "valence_top_at": "Γ", "distance_to_the_next_valence_band_of_its_spin_eV": 0.49, "distance_to_the_valence_top_of_the_other_spin_eV": 0.16}, "ground_state": {"method": "r²SCAN+U", "program": "dft", "energy_above_hull_meV_per_atom": 93, "magnetic_order": "ferrimagnetic"}, "notes_on_the_results": {"notes": ["HSE06 puts the conduction bottom at zone-boundary point k = (1, 0, 0), so the electrons' masses may differ from these.", "The gap of these bands, 0.76 eV, is well under HSE06's, 2.02, but HSE06 can overstate the gaps of such compounds, so either may be the nearer.", "The remaining notes are on the crystal's structure and ground state.", "Another structure of this formula, one from the Materials Project in space group Cm, lies 25 meV per atom below the crystal.", "The crystal has moments on Cu, which has no U, and in our tests on such compounds the gap in r²SCAN+U was typically a third of HSE06's."]}, "run_times": {"this_property": ["r²SCAN+U single point with band energies, 5 runs (13 atoms, 300 k-points, spin-polarised): from 18 s (bands at 112 k-points) to 41 s (bands at 320 k-points) on 16 vCPUs, summing to 2.5 min.", "BoltzTraP2, band interpolation and Boltzmann transport (13 atoms, 4 bands, 632 irreducible k-points): 14 s on 4 vCPUs (AMD EPYC).", "Together these used 41 vCPU-minutes."]}}